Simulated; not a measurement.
{"formula": "Zr6FeGe2", "space_group": "P-62m", "property": "plasma frequency and Fermi velocity", "method": {"name": "r²SCAN", "program": "The DFT code and BoltzTraP2 26.3.1", "known_error": "In our tests on 28 metals, its plasma frequencies missed the measured ones by 13% in the median and were mostly too high, most of all in the magnets Fe and FeSn, at 1.7 and 2.6 times the measured."}, "notes": ["BoltzTraP2 interpolated the bands from 1600 irreducible k-points. The sums over the Fermi surface are at 300 K, without spin–orbit coupling. The plasma frequency is Drude's, unscreened. All electrons are taken to have one mean free path λ, which isn't calculated. Correlations that make electrons heavier are left out.", "These are the figures of the magnetic order that is given, and can change much with that order.", "The remaining notes are on the crystal's structure and ground state.", "r²SCAN puts the magnetic metals Cr, Fe and Co too low in energy beside many of their compounds, so one that has been made can seem unstable, most of all where that element is among its competing phases.", "r²SCAN can give a metal moments that are too large, or that the real one lacks, and can choose the wrong order."], "caution": "The crystal's structure or ground state is in some doubt; see the notes after the results.", "values": {"plasma_frequency_eV": 2.68, "rms_fermi_velocity_1e5_m_per_s": 2.59, "resistivity_times_mean_free_path_1e-16_ohm_m2": 20.0, "lowest_plasma_frequency_eV": 2.12, "highest_plasma_frequency_eV": 3.53, "resistivity_times_mean_free_path_along_best_axis_1e-16_ohm_m2": 12.0, "resistivity_times_mean_free_path_along_worst_axis_1e-16_ohm_m2": 29.7, "spin_polarisation_of_current_percent": 31}, "structure": {"cell": {"a": 7.473, "c": 3.71}, "sites": [["Zr", "3f", 0.4111, 0, 0], ["Zr", "3g", 0.7525, 0, 0.5], ["Fe", "1a", 0, 0, 0], ["Ge", "2d", "1/3", "2/3", 0.5]], "relaxed_in": "r²SCAN", "starting_structure": "a calculated one from the Alexandria database"}, "ground_state": {"method": "r²SCAN", "program": "dft", "energy_above_hull_meV_per_atom": 68, "magnetic_order": "ferromagnetic", "kind_of_order_is_decided_in_this_method": false}, "notes_on_the_results": {"notes": ["The plasma frequency is 2.12 eV in the ab plane and 3.53 along c, with a root mean square of 2.68.", "The resistivity times λ is 29.7 × 10⁻¹⁶ Ω m² in the ab plane and 12.0 along c, with a harmonic mean of 20.0.", "The mean plasma frequency is 2.16 eV for the majority spin and 1.57 eV for the minority spin, which add in squares. In these sums the two spins have 0.35 and 0.46 states per eV and atom, with root-mean-square velocities of 3.18 and 2.02 × 10⁵ m/s. With one relaxation time, the current's spin polarisation is 31%, in favour of the majority spin.", "The remaining notes are on the crystal's structure and ground state.", "The magnetic order is undecided, since the lowest states are too close to rank with confidence."]}, "run_times": {"this_property": ["r²SCAN single point with band energies, 10 runs (9 atoms, 624 k-points, spin-polarised): from 25 s (bands at 56 k-points) to 72 s (bands at 800 k-points) on 16 vCPUs (AMD EPYC), summing to 8.4 min.", "BoltzTraP2, band interpolation and Boltzmann transport, 5 runs (9 atoms): from 6 s (17 bands, 260 irreducible k-points) to 29 s (17 bands, 1,600 irreducible k-points) on 4 vCPUs (AMD EPYC), summing to 61 s.", "Together these used 2.3 vCPU-hours."]}}